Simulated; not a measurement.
{"formula": "Rb2TeBr6", "space_group": "I4/m", "property": "relaxed structure and formation energy", "method": {"name": "r²SCAN+rVV10", "program": "dft", "known_error": "On compounds with a large volume per atom in our tests, it missed measured formation enthalpies by 0.06 eV per atom and volumes by 1.7% on average. Its competing phases and elements may have used one too. Put on one zero, their energies agreed within 0.13 meV per atom in nine of ten, but about one magnetic run in fifty ended in another state."}, "notes": ["A learned potential took the relaxation's first steps, and DFT finished it. No distortion of lower symmetry was looked for, except any that an order of spins or orbitals brings, so the crystal may be unstable against one.", "The values with spin–orbit coupling rest on a further run, with no atom moved. All the others leave it out.", "The hull is built from a list of measured and predicted phases of these elements, in the same method. Most of those were relaxed by a learned potential and then loosely by DFT, which in a few left the potential's cell as it was.", "A label such as Br1 counts that element's sites, in the structure's order.", "The formation energy is relative to bcc Rb, trigonal Te and solid Br₂.", "The gap of a halide in r²SCAN+rVV10 is typically 25 to 35% too narrow, by our tests."], "structure": {"cell": {"a": 7.484, "c": 10.95}, "sites": [["Rb", "4d", 0, 0.5, 0.25], ["Te", "2a", 0, 0, 0], ["Br", "4e", 0, 0, 0.248], ["Br", "8h", 0.2205, 0.287, 0]], "relaxed_in": "r²SCAN+rVV10", "before_relaxation": {"source": "a calculated one from the Materials Project", "space_group": "I4/m", "cell": {"a": 7.644, "c": 10.978}, "sites": [["Rb", "4d", 0, 0.5, 0.25], ["Te", "2a", 0, 0, 0], ["Br", "4e", 0, 0, 0.2476], ["Br", "8h", 0.2265, 0.2732, 0]]}}, "values": {"formation_energy_eV_per_atom": -1.188, "energy_above_hull_meV_per_atom": 0, "cohesive_energy_eV_per_atom": 2.64, "band_gap_eV": 2.13, "gap_is_direct": false, "least_direct_gap_eV": 2.43, "density_g_per_cm3": 4.21, "volume_Å3_per_atom": 34.07, "magnetic_order": "none", "formation_energy_with_spin_orbit_eV_per_atom": -1.18, "band_gap_with_spin_orbit_eV": 2.04, "least_direct_gap_with_spin_orbit_eV": 2.32, "dimensions_of_bonding": 3, "is_polar": false, "nearest_neighbours_Å": {"Te–Br": 2.71, "Rb–Br": 3.57}, "neighbours": {"Rb": "12 Br (4 at 3.57, 4 at 3.74 and 4 at 4.06 Å) [RbBr₁₂ cuboctahedron]", "Te": "6 Br (4 at 2.71 and 2 at 2.72 Å) [TeBr₆ octahedron]", "Br1": "1 Te at 2.72 Å and 4 Rb at 3.74 Å", "Br2": "1 Te at 2.71 Å and 4 Rb (2 at 3.57 and 2 at 4.06 Å)"}, "lowest_mixture_of_other_formulas": [{"formula": "TeBr4", "space_group": "C2/c", "share_of_atoms": 0.556, "formation_energy_eV_per_atom": -0.4, "structure_is_from": "the Materials Project"}, {"formula": "RbBr", "space_group": "Pm-3m", "share_of_atoms": 0.444, "formation_energy_eV_per_atom": -1.985, "structure_is_from": "the Materials Project"}], "energy_above_that_mixture_meV_per_atom": -83}, "measured": ["Measured on Rb2TeBr6 (Fm-3m): band gap 2.19 eV (experimental optical value tabulated in a review).", "Measured on Rb2TeBr6 (Fm-3m): optical gap 2.19 eV (optical).", "Measured on Rb2TeBr6 (Fm-3m): optical gap 2.07 eV (powder, UV-visible absorption edge)."], "notes_on_the_results": {"notes": ["The RbBr in the mixture lies 3 meV per atom below its usual form, which is in space group Fm-3m (COD 9009737).", "Another structure of this formula, one from the Materials Project in space group Fm-3m, lies 1 meV per atom above the crystal, which counts as a tie, and has nearly the same volume.", "The relaxed crystal is itself among the listed phases, one from the Materials Project, and the Materials Project or the COD lists a sample in its space group.", "No moments survive from a start with parallel spins.", "The band gap is indirect, from the zone-boundary point k = (0.5, 0.5, 0.5) to the zone-boundary point k = (0.5, 0, 0.5). The least direct gap lies at the zone-boundary point k = (0.5, 0, 0.5). Here k is in the reciprocal axes of the conventional cell."]}, "run_times": {"relaxation_and_ground_state": ["r²SCAN+rVV10 single point, 3 runs (9 atoms): from 6 s (3×3×3 k-mesh) to 9 s (5×5×5 k-mesh) on 4 vCPUs (AMD EPYC), summing to 24 s.", "r²SCAN+rVV10 relaxation (9 atoms, 3×3×3 k-mesh, 7 steps): 11 s on 4 vCPUs (AMD EPYC).", "r²SCAN+rVV10 single point with band energies (9 atoms, 3×3×3 k-mesh, bands at 55 k-points): 6 s on 16 vCPUs (AMD EPYC).", "r²SCAN+rVV10 single point with band energies (9 atoms, 3×3×3 k-mesh, bands at 45 k-points): 11 s on 4 vCPUs (AMD EPYC).", "r²SCAN+rVV10+SOC single point with band energies (9 atoms, 3×3×3 k-mesh, bands at 9 k-points): 6 s on 16 vCPUs (AMD EPYC).", "Together these used 6.3 vCPU-minutes."]}}